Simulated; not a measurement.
{"formula": "NbCo2Ru", "space_group": "P4/mmm", "property": "magnetic ordering temperature, exchange couplings and magnons", "method": {"name": "r²SCAN linear response, with a classical Monte Carlo", "program": "The DFT code and UppASD 6.0.2"}, "notes": ["The spins are turned slightly, with all the electrons free to relax, and the energy is mapped on E = −Σ J e·e over pairs of unit vectors, so a positive J favours parallel spins.", "The Curie–Weiss temperature is much rougher than an ordering temperature, and can have the wrong sign where couplings compete.", "A coupling's neighbours are the number of such pairs that an atom of its first site has, on average.", "The remaining notes are on the crystal's structure and ground state.", "r²SCAN puts the magnetic metals Cr, Fe and Co too low in energy beside many of their compounds, so one that has been made can seem unstable, most of all where that element is among its competing phases.", "r²SCAN can give a metal moments that are too large, or that the real one lacks, and can choose the wrong order."], "caution": "Some of these results are doubtful; see the notes after them.", "structure": {"cell": {"a": 3.776, "c": 3.686}, "sites": [["Nb", "1a", 0, 0, 0], ["Co", "2e", 0, 0.5, 0.5], ["Ru", "1c", 0.5, 0.5, 0]], "relaxed_in": "r²SCAN", "starting_structure": "a calculated one from the Alexandria database"}, "values": {"neel_temperature_K": 440, "mean_field_temperature_K": 652, "curie_weiss_temperature_K": -671, "model_keeps_the_order": true, "magnon_bandwidth_meV": 307, "fastest_magnon_speed_km_per_s": 74, "slowest_magnon_speed_km_per_s": 44, "mean_spins_with_what_they_induce_μB": {"Co": 1.34}, "chief_couplings": [{"pair": "Co–Co", "distance_Å": 2.67, "neighbours": 4, "spins": "opposed", "J_meV": -35.5}, {"pair": "Co–Co", "distance_Å": 3.69, "neighbours": 2, "spins": "opposed", "J_meV": -7.7}, {"pair": "Co–Co", "distance_Å": 3.78, "neighbours": 2, "spins": "parallel", "J_meV": 8.7}, {"pair": "Co–Co", "distance_Å": 3.78, "neighbours": 2, "spins": "parallel", "J_meV": -2.0}, {"pair": "Co–Co", "distance_Å": 4.55, "neighbours": 8, "spins": "parallel", "J_meV": 1.3}, {"pair": "Co–Co", "distance_Å": 5.28, "neighbours": 4, "spins": "opposed", "J_meV": 1.5}, {"pair": "Co–Co", "distance_Å": 5.28, "neighbours": 4, "spins": "opposed", "J_meV": -1.2}, {"pair": "Co–Co", "distance_Å": 5.34, "neighbours": 4, "spins": "parallel", "J_meV": -4.8}]}, "ground_state": {"method": "r²SCAN", "program": "dft", "energy_above_hull_meV_per_atom": 61, "magnetic_order": "antiferromagnetic"}, "notes_on_the_results": {"notes": ["With all its spins parallel, the crystal lies 62 meV per spin above this order in r²SCAN, which is far less than in the model. So its spins don't follow the model, and none of these values can be relied on.", "In this calculation it is a metal.", "All of one atom's couplings add up to: Co +168 meV. In such a sum each counts as positive where it favours this order. The model fades them out between 12 and 24 Å, and each sum is of the faded ones, though the chief couplings are given whole. In the model, parallel spins lie 171 meV per spin above this order, with the structure held.", "In the model this order is stable against every small turn, so no spiral, canting or other order lies lower.", "The magnons are from linear spin-wave theory without anisotropy. The higher magnons would be broadened by the electrons' spin flips.", "The response is on a k-mesh of 1,183 points, with a smearing of 0.1 eV.", "A metal's distant couplings converge slowly. In our test on 142 metals of up to 16 atoms, by the force theorem, a k-mesh 1.5 times as fine, with the couplings faded out by 36 Å, changed the mean-field temperature by a median 1%. It changed those stiffnesses and magnon speeds that we would give as values by a median 3%, and one in ten by over 14%, and it reversed the order's stability against small turns in 9 of the metals."]}, "run_times": {"this_property": ["r²SCAN single point (8 atoms, 150 k-points, spin-polarised, light settings): 8 s on 4 vCPUs (Intel Xeon).", "r²SCAN single point with exchange couplings (8 atoms, 1,183 k-points, spin-polarised): 9.9 min on 8 vCPUs (Intel Xeon).", "UppASD, classical Heisenberg Monte Carlo temperature scan with the model's ground state and spin waves (4 spins and 4,360 couplings per cell, supercells of some thousands of spins): 13 min on 4 vCPUs (Intel Xeon).", "Together these used 2.2 vCPU-hours."]}}